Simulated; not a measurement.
{"formula": "Hf2ON2", "space_group": "P1", "property": "point defect", "of": {"defect": "interstitial O"}, "method": {"name": "HSE06 supercell at one k-point, with the atoms held where r²SCAN left them after a search in PBEsol, and corrected for its size", "program": "VASP 6.6.1, with our DFT code for the band gap and the permittivities, and pydefect 0.10.1 for the correction"}, "notes": ["Charges from +2 to −2 were calculated, in a supercell of 80 atoms whose images lie 10.0 Å apart. There, at one mean-value k-point, away from Γ, VASP relaxed 16 defect structures with PBEsol, and then, with r²SCAN, the best at each charge that the defect held. A relaxation stops, often at its first step in the second functional, once it is predicted to gain under 4 meV more in the first or 8 meV in the second, and that gain is counted. One that runs out of steps may have up to 50 meV left. The size correction (after Kumagai and Oba) uses a static permittivity of 23 to 25 by axis.", "VASP then ran HSE06 on four of the defect's structures and on the perfect cell, with the atoms held. Those are the states that were stable in r²SCAN or might become so, and the hybrid hasn't tested any other charge. The valence-band top is the perfect cell's highest level, moved by r²SCAN's step from its k-point to the true top, and the gap of 3.2 eV is HSE06's by our DFT code. These values leave out spin–orbit coupling, which hardly changes the ground state's gap.", "Each charge's spin was chosen at a k-point that splits degenerate levels, and in PBEsol unless another came close there, so a higher one may be the true one. Only its likeliest places were calculated, so a lower one may have been missed. Only the nearest neighbours are listed, so longer bonds may be left out.", "The remaining notes are on the crystal's structure and ground state.", "The gap in r²SCAN is typically 20 to 30% too narrow, by our tests."], "caution": "Some of these results are doubtful; see the notes after them.", "structure": {"cell": {"a": 8.689, "b": 8.705, "c": 8.704, "alpha": 109.6, "beta": 109.45, "gamma": 109.24}, "sites": [["Hf", "1a", 0, 0, 0], ["Hf", "1a", 0.0036, 0.509, 0.5024], ["Hf", "1a", 0.0485, 0.2622, 0.7332], ["Hf", "1a", 0.2193, 0.4714, 0.1884], ["Hf", "1a", 0.2426, 0.21, 0.4716], ["Hf", "1a", 0.2614, 0.7278, 0.9696], ["Hf", "1a", 0.2842, 0.9717, 0.7633], ["Hf", "1a", 0.4716, 0.1842, 0.2251], ["Hf", "1a", 0.4976, 0.427, 0.9391], ["Hf", "1a", 0.5028, 0.9376, 0.4332], ["Hf", "1a", 0.5329, 0.755, 0.7152], ["Hf", "1a", 0.7135, 0.4679, 0.6879], ["Hf", "1a", 0.7543, 0.712, 0.4826], ["Hf", "1a", 0.7638, 0.2411, 0.983], ["Hf", "1a", 0.7929, 0.9817, 0.2628], ["Hf", "1a", 0.966, 0.6921, 0.2267], ["O", "1a", 0.2181, 0.737, 0.2147], ["O", "1a", 0.2675, 0.2728, 0.2509], ["O", "1a", 0.4764, 0.4942, 0.7071], ["O", "1a", 0.5198, 0.995, 0.7045], ["O", "1a", 0.7063, 0.6915, 0.2039], ["O", "1a", 0.7351, 0.9845, 0.0087], ["O", "1a", 0.7841, 0.9939, 0.5165], ["O", "1a", 0.9798, 0.4867, 0.7519], ["N", "1a", 0.0088, 0.2545, 0.4631], ["N", "1a", 0.023, 0.7732, 0.5079], ["N", "1a", 0.0232, 0.9498, 0.2317], ["N", "1a", 0.2067, 0.9504, 0.9643], ["N", "1a", 0.2442, 0.1803, 0.7019], ["N", "1a", 0.2885, 0.71, 0.7361], ["N", "1a", 0.2988, 0.4987, 0.9874], ["N", "1a", 0.4777, 0.6789, 0.4401], ["N", "1a", 0.4879, 0.1847, 0.4888], ["N", "1a", 0.5248, 0.9567, 0.2013], ["N", "1a", 0.5279, 0.2348, 0.0209], ["N", "1a", 0.7202, 0.4496, 0.4306], ["N", "1a", 0.7634, 0.4649, 0.9413], ["N", "1a", 0.7921, 0.7531, 0.7483], ["N", "1a", 0.9758, 0.2032, 0.9232], ["N", "1a", 0.9959, 0.4529, 0.2464]], "relaxed_in": "r²SCAN", "starting_structure": "a calculated one from the Materials Project"}, "values": {"host_band_gap_eV": 3.17, "stable_charges": null, "transition_levels": [{"charges": "+1/-2", "above_valence_band_eV": null, "below_conduction_band_eV": null}]}, "ground_state": {"method": "r²SCAN", "program": "our DFT code", "energy_above_hull_meV_per_atom": 0, "magnetic_order": "none"}, "notes_on_the_results": {"notes": ["The study in r²SCAN has these doubts. The closed shell at a charge of 0 came out unstable beside a stable open one, from whose structure it wasn't started. So a lower form or spin of it may have been missed, and its energy and levels aren't settled. The hybrid ran only on its structures, so a level beside a charge of 0 isn't settled here either.", "As the Fermi level rises through the gap, the defect's charge seems to go from +1 to −2. (+1/−2) isn't settled, and came out 0.77 eV above the valence-band top and 2.40 eV below the conduction-band bottom. It takes more than one electron at once (negative U), and there the charge 0 lies 0.16 eV higher and −1 lies 0.38 eV higher.", "Counting from the valence-band top, the study from r²SCAN's energies, in the same gap, has (+1/−2) at 0.68 eV. Not all of that study's levels are settled.", "At a charge of −2, it has 4 Hf at 2.09 to 2.20 Å, 3 O at 2.42 to 2.53 Å and 2 N at 2.47 to 2.52 Å. At a charge of +1, with one unpaired electron and 54% of the atoms' spin on one N, it has 1 N at 1.38 Å, and one N atom has moved 0.7 Å away from it.", "At a charge of +1, HSE06 leaves a force of 0.8 eV/Å, net of any in the perfect cell, on an atom, so that state might gain up to some tenths of an eV by relaxing.", "HSE06 often makes so wide a gap too narrow, by a few tenths of an eV or, in the widest, by over 2 eV, so levels may lie further from one edge or both than is given, and one just inside the true gap may be missed.", "Another form of this crystal is 2 meV per atom lower, so this one may be unstable to a distortion that this supercell can't hold."], "on_the_method": {"known_error": "This sort of defect wasn't checked systematically, but donors' levels deeper than 0.1 eV were 0.3 eV from measured ones on average, and anion vacancies' 0.5 eV."}}, "run_times": {"this_property": ["Our DFT code, r²SCAN single point (40 atoms, 3×3×3 k-mesh): 23 s on 16 vCPUs (AMD EPYC).", "Our DFT code, HSE06 single point with band energies (40 atoms, 3×3×3 k-mesh, bands at 1 k-point): 13 min on 32 vCPUs (Intel Xeon).", "Our DFT code, r²SCAN single point with band energies (40 atoms, 48 k-points, bands at 4 k-points): 51 s on 16 vCPUs (AMD EPYC).", "Our DFT code, r²SCAN DFPT Γ-point phonons, permittivity and Born charges with their ground state (40 atoms, 3×3×3 k-mesh, further k-points of its own for the field's response): 11 min on 16 vCPUs (AMD EPYC).", "pydefect, finite-size charge corrections, 24 runs: 2 to 6 s each on 4 vCPUs, summing to 71 s.", "Its runs, timed or not, include those on the perfect crystal, and the semilocal search for the defect's structures."]}}